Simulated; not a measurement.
{"formula": "Ag2Cr2O7", "space_group": "C2/m", "property": "electric field gradients and quadrupole couplings", "method": {"name": "r²SCAN", "program": "dft", "known_error": "In our tests on 74 crystals, 83 quadrupole couplings of various elements lay typically 10% from the measured ones, and within 25% four times in five, though small ones can be far off."}, "notes": ["The gradients are for atoms at rest. Vzz is the tensor's principal value of largest size. A coupling is the size of eQVzz/h, for the isotope's tabulated quadrupole moment Q (Stone, IAEA, INDC(NDS)-0833, 2021). A site's number counts its element's sites in the structure's order.", "The remaining notes are on the crystal's structure and ground state.", "The gap in r²SCAN is typically 20 to 30% too narrow, by our tests."], "caution": "The crystal's structure or ground state is in some doubt; see the notes after the results.", "values": {"sites": {"Ag": {"Vzz_1e21_V_per_m2": 3.91, "asymmetry": 0.4}, "Cr": {"Vzz_1e21_V_per_m2": 3.6, "asymmetry": 0.02, "isotope": "53Cr", "quadrupole_coupling_size_MHz": 13.0, "highest_NQR_line_MHz": 6.52}, "O1": {"Vzz_1e21_V_per_m2": 7.2, "asymmetry": 0.0, "Vzz_axis": "towards a neighbouring Cr", "isotope": "17O", "quadrupole_coupling_size_MHz": 4.46, "highest_NQR_line_MHz": 1.34}, "O2": {"Vzz_1e21_V_per_m2": 3.42, "asymmetry": 0.37, "Vzz_axis": "at 22° to its shortest bond (to Cr)", "isotope": "17O", "quadrupole_coupling_size_MHz": 2.12, "highest_NQR_line_MHz": 0.619}, "O3": {"Vzz_1e21_V_per_m2": -5.52, "asymmetry": 0.54, "Vzz_axis": "at 89° to its shortest bond (to Cr)", "isotope": "17O", "quadrupole_coupling_size_MHz": 3.42, "highest_NQR_line_MHz": 0.976}}}, "structure": {"cell": {"a": 7.337, "b": 9.063, "c": 4.885, "beta": 103.05}, "sites": [["Ag", "4g", 0, 0.3042, 0], ["Cr", "4i", 0.2157, 0, 0.4097], ["O", "2c", 0, 0, 0.5], ["O", "4i", 0.3775, 0, 0.6987], ["O", "8j", 0.23, 0.147, 0.2245]], "relaxed_in": "r²SCAN", "starting_structure": "a calculated one from the Alexandria database"}, "ground_state": {"method": "r²SCAN", "program": "dft", "energy_above_hull_meV_per_atom": 0, "magnetic_order": "none"}, "notes_on_the_results": {"notes": ["By Löwdin's projections, O1's p orbital along the axis of Vzz holds 1.50 electrons, and the two across it 1.68 each on average; O2's p orbital along the axis of Vzz holds 1.51 electrons, and the two across it 1.62 each on average; O3's p orbital along the axis of Vzz holds 1.67 electrons, and the two across it 1.53 each on average. These counts move charge from anions to cations, so they compare only between sites with like neighbours, and to about 0.03 electron. In our tests an imbalance of under 0.2 electron followed the gradient poorly.", "The remaining notes are on the crystal's structure and ground state.", "The crystal's relaxation moved far from the starting structure.", "The crystal's relaxation began in space group C2/c with 22 atoms in the primitive cell, and ended within 0.03 Å of the higher symmetry of space group C2/m."]}, "run_times": {"this_property": ["r²SCAN single point with electric field gradients (11 atoms, 256 k-points): 19 s on 4 vCPUs (AMD EPYC).", "r²SCAN single point (11 atoms, 256 k-points): 31 s on 4 vCPUs (AMD EPYC).", "Together these used 3.3 vCPU-minutes."]}}